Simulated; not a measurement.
{"formula": "TaFeIrZn", "space_group": "F-43m", "property": "plasma frequency and Fermi velocity", "method": {"name": "r²SCAN", "program": "The DFT code and BoltzTraP2 26.3.1", "known_error": "In our tests on 28 metals, its plasma frequencies missed the measured ones by 13% in the median and were mostly too high, most of all in the magnets Fe and FeSn, at 1.7 and 2.6 times the measured."}, "notes": ["BoltzTraP2 interpolated the bands from 1056 irreducible k-points. The sums over the Fermi surface are at 300 K, without spin–orbit coupling, averaged over magnetic domains. The plasma frequency is Drude's, unscreened. All electrons are taken to have one mean free path λ, which isn't calculated. Correlations that make electrons heavier are left out.", "These are the figures of the magnetic order that is given, and can change much with that order.", "The remaining notes are on the crystal's structure and ground state.", "r²SCAN puts the magnetic metals Cr, Fe and Co too low in energy beside many of their compounds, so one that has been made can seem unstable, most of all where that element is among its competing phases.", "r²SCAN can give a metal moments that are too large, or that the real one lacks, and can choose the wrong order."], "caution": "The crystal's structure or ground state is in some doubt; see the notes after the results.", "structure": {"cell": {"a": 6.109}, "sites": [["Ta", "4a", 0, 0, 0], ["Fe", "4c", 0.25, 0.25, 0.25], ["Ir", "4d", 0.75, 0.75, 0.75], ["Zn", "4b", 0.5, 0.5, 0.5]], "relaxed_in": "r²SCAN", "starting_structure": "a calculated one from the Open Quantum Materials Database"}, "values": {"plasma_frequency_eV": 1.91, "rms_fermi_velocity_1e5_m_per_s": 1.63, "resistivity_times_mean_free_path_1e-16_ohm_m2": 26.0}, "ground_state": {"method": "r²SCAN", "program": "dft", "energy_above_hull_meV_per_atom": 61, "magnetic_order": "antiferromagnetic"}, "notes_on_the_results": {"notes": ["On their own k-mesh, these sums have 0.75 states per eV and atom at the Fermi level.", "The remaining notes are on the crystal's structure and ground state.", "In its magnetic order, a distortion strains the crystal by up to 1.4%, which is averaged out in the structure that is given."]}, "run_times": {"this_property": ["r²SCAN single point with band energies, 8 runs (8 atoms, 768 k-points, spin-polarised): from 19 s (bands at 75 k-points) to 43 s (bands at 320 k-points) on 16 vCPUs (AMD EPYC), summing to 4.3 min.", "BoltzTraP2, band interpolation and Boltzmann transport, 4 runs (8 atoms, 12 bands): from 4 s (75 irreducible k-points) to 17 s (1,056 irreducible k-points) on 4 vCPUs (AMD EPYC), summing to 31 s.", "Together these used 70 vCPU-minutes."]}}